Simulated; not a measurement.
{"formula": "Ni3Si", "space_group": "Pm-3m", "property": "the elastic constants, and the bulk, shear and Young's moduli, in a hybrid", "method": {"name": "small strains in a hybrid, starting from the crystal as relaxed in HSEsol", "program": "dft", "run_in": "HSEsol", "in_general": "The crystal is strained slightly along each independent direction, in the hybrid that relaxed it and its own magnetic order. Each cell's atoms are relaxed on a coarse k-mesh, and r²SCAN's change of stress on a fine one corrects for that, except in a magnetic or correlated insulator, or where a strain nearly closes r²SCAN's gap. The moduli are Hill's means at 0 K. The DFT code relaxes the crystal and each strained cell's atoms, and gives the stresses. Our own scripts combine them and fit the constants."}, "caution": "Some of these results are doubtful; see the notes after them.", "structure": {"cell": {"a": 3.431}, "sites": [["Ni", "3c", 0, 0.5, 0.5], ["Si", "1a", 0, 0, 0]], "relaxed_in": "HSEsol", "starting_structure": "a calculated one from the Materials Project"}, "values": {"bulk_modulus_in_GPa": null, "shear_modulus_in_GPa": null, "Young's_modulus_in_GPa": null}, "notes_on_the_results": {"notes": ["There are no reliable elastic constants in HSEsol. A strained cell lies 15.1 meV per atom lower than it would if its stress were linear in the strain, so the stresses give no reliable elastic constants. That can happen where a strain lets an open shell's orbitals or spins settle into another state, or where the crystal is near an instability.", "A linear fit to the stresses all the same gives, in GPa, C₁₁ = 203, C₁₂ = 70.4, C₄₄ = 154 (atoms relaxed under strains of about 2%). Hill's mean of those gives a bulk modulus of 115 GPa and a shear modulus of 110 GPa. These numbers may be far off, and don't count as results."]}, "run_times": {"this_calculation": ["r²SCAN relaxation in a fixed cell for the elastic constants, 3 runs (4 atoms, 21×21×21 k-mesh, spin-polarised, 1 step): 48 s to 2.6 min each on 16 vCPUs (AMD EPYC), summing to 4.4 min.", "HSEsol relaxation in a fixed cell for the elastic constants, 3 runs (4 atoms, 9×9×9 k-mesh, spin-polarised, 1 step): 2.5 to 34 min each on 16 vCPUs (AMD EPYC), summing to 51 min.", "r²SCAN single point for the elastic constants, 12 runs (4 atoms, spin-polarised): from 6 s (9×9×9 k-mesh) to 40 s (21×21×21 k-mesh) on 4 vCPUs (AMD EPYC), summing to 4.6 min.", "r²SCAN single point for the elastic constants, 4 runs (4 atoms, 21×21×21 k-mesh, spin-polarised): 1.7 to 3.9 min each on 16 vCPUs (Intel Xeon), summing to 12 min.", "HSEsol single point for the elastic constants, 2 runs (4 atoms, 864 k-points, spin-polarised): 9.5 to 20 min each on 16 vCPUs (AMD EPYC).", "Together these used 26 vCPU-hours."]}}